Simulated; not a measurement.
{"material": "amorphous Sb₂₁Te₅₄.₅Se₂₄.₅", "family": "chalcogenide glasses", "design": {"Ge": 0, "As": 0, "Sb": 21, "Si": 0, "Ga": 0, "chalcogens": {"Te": 69, "Se": 31}}, "nominal_atomic_percent": {"Sb": 21, "Te": 54.51, "Se": 24.49}, "method": "One small cell of this glass, which a learned potential quenched from the melt. r²SCAN-D3 in the DFT code relaxed the atoms without spin, in a cell whose volume the potential had set, and HSE06 was run on the result. A gap lies between a cell's highest filled and lowest empty levels at Γ. The gap without tail states leaves about four orbitals per hundred atoms out of each band. The formation energy is from the elements' crystals, with no correction. The quench is many orders of magnitude faster than any real melt's, and the glass has no hydrogen or pores, so a deposited film may be denser or lighter. This composition may crystallise or unmix when it is really melted. In tests r²SCAN-D3 lowered the potential's resting cells by 20 to 75 meV/atom, so the potential's structures are approximate. No glass with Sb and without Ge was compared with measurements. In such selenides this potential has given Sb four Se at 2.72 Å, where measured Ge–Ga–Sb–Se glasses have three at 2.58 Å, so this network may be its artefact.", "check_against_measurements": "None of these values has been checked against measurements.", "atoms_in_the_cell": {"Sb": 16, "Se": 19, "Te": 43}, "shows_crystalline_order": false, "formation_energy_ev_per_atom": 0.004, "r2scan_gap_ev": 0.225, "r2scan_gap_without_tail_states_ev": 0.879, "hse06_gap_ev": 0.358, "hse06_gap_without_tail_states_ev": 1.137, "relaxation": {"converged": true, "steps": 31, "energy_change_ev": -3.765, "largest_force_left_ev_per_angstrom": 0.037}, "structure_from_the_learned_potential": {"cubic_cell_side_angstrom": 13.791, "positions_angstrom": {"Sb": [[5.311, 8.21, 2.84], [10.875, 7.184, 11.419], [10.099, 11.241, 13.055], [6.137, 11.051, 0.375], [0.036, 9.914, 5.907], [13.118, 12.816, 9.741], [11.541, 3.634, 4.87], [12.442, 13.28, 5.724], [6.67, 9.0, 7.337], [9.981, 1.125, 8.885], [9.15, 6.647, 6.164], [1.759, 12.02, 12.859], [2.595, 2.531, 10.399], [8.791, 0.263, 1.267], [6.511, 12.857, 8.106], [8.115, 2.084, 5.065]], "Se": [[4.333, 0.76, 11.399], [9.729, 3.604, 6.786], [7.777, 12.646, 12.871], [4.493, 8.628, 8.981], [3.14, 9.645, 13.045], [8.644, 9.105, 5.414], [6.37, 0.423, 3.569], [2.315, 1.2, 3.136], [11.106, 13.468, 0.259], [12.198, 9.687, 3.856], [7.654, 10.728, 9.095], [5.018, 10.557, 11.869], [11.993, 11.198, 7.286], [10.477, 12.754, 10.269], [7.834, 6.845, 8.45], [12.976, 1.063, 8.003], [10.326, 1.621, 3.676], [4.813, 6.937, 12.583], [1.004, 12.235, 5.286]], "Te": [[8.366, 8.503, 11.765], [11.825, 7.038, 7.115], [8.438, 2.776, 0.013], [0.05, 0.746, 1.951], [10.18, 5.632, 3.279], [4.648, 4.412, 9.466], [3.659, 1.066, 7.261], [5.993, 4.808, 11.833], [0.376, 11.788, 1.502], [7.415, 4.476, 3.4], [8.315, 7.39, 0.502], [1.253, 4.602, 6.419], [0.146, 0.716, 11.882], [13.11, 6.941, 2.904], [1.38, 9.655, 9.632], [4.215, 6.102, 1.251], [2.893, 9.548, 3.376], [9.74, 4.913, 10.238], [13.37, 10.33, 11.685], [4.152, 13.007, 1.15], [1.269, 8.426, 1.374], [11.67, 3.139, 11.355], [13.638, 3.947, 8.954], [11.029, 8.771, 9.088], [4.986, 11.181, 5.785], [5.168, 3.221, 6.374], [3.104, 7.611, 7.113], [9.41, 9.692, 1.678], [11.035, 3.689, 0.319], [2.129, 3.797, 12.957], [7.315, 1.239, 9.864], [10.814, 11.842, 3.662], [5.212, 6.775, 5.384], [2.589, 5.158, 3.717], [0.59, 6.086, 12.562], [2.228, 12.258, 9.036], [0.817, 6.472, 9.85], [7.071, 11.7, 4.062], [0.207, 4.313, 2.346], [1.377, 1.881, 5.555], [4.933, 1.622, 13.733], [4.795, 2.969, 3.397], [8.976, 13.34, 6.664]]}}, "structure_relaxed_by_dft": {"cubic_cell_side_angstrom": 13.791, "positions_angstrom": {"Sb": [[5.832, 7.666, 2.577], [11.184, 7.202, 11.447], [10.431, 11.422, 12.516], [6.006, 11.049, 0.366], [0.065, 9.531, 6.089], [13.295, 12.703, 9.65], [10.962, 3.772, 5.233], [13.44, 13.172, 5.613], [6.364, 9.574, 7.58], [9.988, 1.187, 8.858], [8.543, 6.981, 6.209], [1.738, 11.822, 12.772], [2.234, 2.464, 10.586], [9.031, 13.7, 1.211], [6.346, 13.364, 8.385], [7.757, 1.885, 5.084]], "Se": [[4.246, 0.815, 11.081], [8.937, 3.737, 6.82], [7.566, 12.731, 12.97], [3.571, 8.077, 8.839], [3.007, 9.459, 12.778], [8.376, 9.607, 5.869], [6.656, 0.321, 2.901], [1.3, 0.821, 3.785], [11.202, 13.717, 13.446], [12.156, 9.868, 3.965], [7.228, 11.22, 9.55], [5.008, 10.349, 11.853], [12.343, 11.231, 7.328], [10.594, 12.611, 9.858], [7.432, 7.249, 8.513], [13.509, 0.888, 7.856], [10.131, 1.618, 3.967], [5.614, 6.624, 12.172], [1.602, 11.492, 5.357]], "Te": [[8.735, 8.703, 11.349], [11.365, 6.91, 6.865], [8.398, 2.572, 0.33], [13.519, 0.344, 1.85], [9.856, 5.49, 3.199], [4.484, 4.677, 9.355], [2.816, 1.405, 7.418], [6.389, 4.318, 11.376], [0.425, 11.417, 1.521], [7.294, 4.232, 3.012], [8.153, 8.481, 0.23], [1.691, 5.517, 7.309], [0.166, 0.855, 11.802], [13.576, 7.022, 3.287], [1.481, 9.498, 9.063], [4.542, 5.877, 0.731], [3.556, 9.282, 3.18], [9.744, 5.07, 10.311], [13.023, 10.29, 11.692], [3.709, 12.976, 0.966], [1.555, 8.197, 1.547], [11.449, 3.105, 11.342], [13.564, 4.416, 9.173], [11.478, 8.624, 8.992], [5.096, 12.005, 5.774], [5.151, 2.966, 7.256], [3.56, 8.185, 6.16], [10.003, 10.181, 1.438], [10.889, 3.682, 0.297], [2.372, 3.428, 13.373], [7.634, 1.404, 10.338], [11.075, 12.173, 3.945], [5.634, 5.931, 4.825], [3.098, 4.838, 3.329], [0.204, 5.341, 13.409], [2.521, 12.028, 9.348], [0.636, 6.422, 10.865], [7.084, 11.705, 3.923], [0.171, 4.328, 2.62], [1.344, 3.237, 5.815], [4.757, 1.484, 13.577], [4.411, 2.384, 3.041], [8.706, 13.401, 6.782]]}}, "run_times": ["a learned potential's quench at 0.5 K/ps in LAMMPS, 4 melts to a run, 4 runs (400 atoms): 4,417 to 4,743 s each on 4 vCPUs (Intel Xeon).", "a learned potential's quench of 6 small cells in LAMMPS (77 atoms): 227 s on 4 vCPUs (AMD EPYC).", "r²SCAN-D3 relaxation, 6 runs (77 to 83 atoms): 301 to 667 s each on 16 vCPUs (AMD EPYC, Intel Xeon).", "r²SCAN-D3 single point, 6 runs (77 to 83 atoms): 9 to 18 s each on 16 vCPUs (AMD EPYC, Intel Xeon).", "HSE06 single point, 6 runs (77 to 83 atoms): 32 to 71 s each on 16 vCPUs (AMD EPYC, Intel Xeon)."]}